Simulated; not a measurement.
{"formula": "C10H11NO2", "space_group": "P2_1", "property": "band gap", "method": {"name": "HSE06, without phonons or spin–orbit coupling, but for the values that name the coupling", "program": "dft", "known_error": "In our tests on crystals of molecules or rare-gas atoms, HSE06's gap was 2 to 4.6 eV narrower than our G₀W₀'s and 3.8 narrower than one measured band gap, though 0.3 above one edge of absorption."}, "notes": ["HSE06's band edges were sought on its k-mesh, at points where the ground state's bands lie at or near their edges, and where its own levels pointed to a narrower gap. So a place that symmetry doesn't fix is usually taken from those bands, and is only rough.", "Coordinates of k are in the reciprocal axes of the conventional cell."], "structure": {"cell": {"a": 8.286, "b": 5.482, "c": 9.58, "beta": 108.26}, "sites": [["C", "2a", 0.0481, 0.0066, 0.2956], ["C", "2a", 0.0609, 0.7622, 0.3553], ["C", "2a", 0.1538, 0.8554, 0.0854], ["C", "2a", 0.1686, 0.0474, 0.2059], ["C", "2a", 0.3183, 0.7197, 0.1448], ["C", "2a", 0.3756, 0.509, 0.0864], ["C", "2a", 0.3776, 0, 0.6735], ["C", "2a", 0.4179, 0.8367, 0.266], ["C", "2a", 0.406, 0.2706, 0.6487], ["C", "2a", 0.4434, 0.9304, 0.8361], ["H", "2a", 0.0416, 0.7414, 0.0704], ["H", "2a", 0.0818, 0.5322, 0.7787], ["H", "2a", 0.0712, 0.1396, 0.3844], ["H", "2a", 0.1433, 0.9408, -0.0205], ["H", "2a", 0.1528, 0.2338, 0.1649], ["H", "2a", 0.2424, 0.9576, 0.6296], ["H", "2a", 0.3195, 0.3848, 0.687], ["H", "2a", 0.3667, 0.0227, 0.8953], ["H", "2a", 0.3807, 0.3126, 0.5325], ["H", "2a", 0.4335, 0.7344, 0.8519], ["H", "2a", 0.443, 0.8907, 0.6123], ["O", "2a", 0.2853, 0.4009, 0.9756], ["O", "2a", 0.3448, 0.0313, 0.3054], ["N", "2a", 0.0727, 0.5664, 0.4019]], "relaxed_in": "r²SCAN+rVV10", "starting_structure": "a measured one from the Crystallography Open Database"}, "values": {"band_gap_eV": 4.49, "gap_type": "indirect", "valence_top_at": "Γ", "conduction_bottom_at": "near k = (0.5, 0.36, −0.5)", "least_direct_gap_eV": 4.56, "least_direct_gap_at": "near k = (0.5, 0.36, −0.5)", "band_gap_with_spin_orbit_eV": 4.49}, "ground_state": {"method": "r²SCAN+rVV10", "program": "dft", "energy_above_hull_meV_per_atom": 206, "band_gap_eV": 3.57, "magnetic_order": "none"}, "notes_on_the_results": {"notes": ["Spin–orbit coupling doesn't change the gap in r²SCAN on this structure, and so is taken not to change HSE06's.", "The remaining notes are on the crystal's structure and ground state.", "Its volume ends 9% smaller than in the measured structure from which it began. The calculation leaves out thermal and zero-point expansion."]}, "run_times": {"this_property": ["HSE06 single point with band energies (48 atoms, 12 k-points, bands at 8 k-points): 27 s on 16 vCPUs (AMD EPYC).", "r²SCAN single point, 2 runs (48 atoms): 7 s (32 k-points) and 15 s (96 k-points) on 16 vCPUs (AMD EPYC).", "r²SCAN single point with band energies, 2 runs (48 atoms, 32 k-points): 20 s (bands at 48 k-points) and 22 s (bands at 78 k-points) on 16 vCPUs.", "r²SCAN+SOC single point with band energies (48 atoms, 32 k-points, with a search for the band edges over many further k-points): 1.8 min on 16 vCPUs (AMD EPYC).", "Together these used 53 vCPU-minutes.", "Of these, the runs added for a study of the band edges with spin–orbit coupling (methods run: r²SCAN, r²SCAN+SOC) used 46 vCPU-minutes.", "A calculation may also rest on runs that weren't added for it."]}}